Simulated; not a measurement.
{"film": "RuAl", "face": "RuAl(100)", "precursor": "Ru(acac)3", "co_reactants": ["Al(N(CH3)2)3", "H2"], "abbreviations": {"Hacac": "acetylacetone (enol), C5H8O2", "acac": "acetylacetonate, C5H7O2"}, "about": "A calculated cycle of thermal atomic layer deposition (ALD), in growth on one face of the film itself, so it says nothing of nucleation on another material. Its values are calculated, and use a measurement only where they say so. The precursor and the process may never have been tried, and volatility wasn't calculated. * marks an adsorbed species, (g) a gas and (s) a solid. Formulas show which atoms are joined, and no multiple bonds.", "caveat": "In rev-vdW-DF2's tests of this slab with Cl, CO and an adatom, a finer k-mesh than the energies' moved an energy of adsorption by up to 0.02 eV (0.9%), a wider cell (where the site was the same) by 0.02 eV (0.9%), and more held layers by 0.02 eV (1.2%), where the percentages are of those energies' mean size.", "series": ["Thermal ALD on RuAl(100) with Al(N(CH3)2)3 and then H2, in which the metal's precursor changes", "Thermal ALD on RuAl(100) from Ru(acac)3, in which the co-reactant changes", "Thermal ALD from Ru(acac)3 and Al(N(CH3)2)3 and then H2, in which the film or its face changes"], "conditions": "Ru(acac)3 at 10 Pa for 2 s, then Al(N(CH3)2)3 at 100 Pa for 10 s, then H2 at 100 Pa for 10 s, each followed by 5 s in vacuum. Single Al(N(CH3)2)3 units are in equilibrium with larger molecules, which are taken to land as such units with no barrier.", "method": {"slab": "The slab was cut from the crystal at rev-vdW-DF2's lattice (a = 2.993 Å), and is 8.8 Å thick, with its lowest 57% of atoms held and Al outermost. In rev-vdW-DF2 it had the lowest surface energy of 8 endings of 5 low-index faces that aren't polar, each in its smallest cell, at chemical potentials midway between those of the film's equilibria with its two neighbouring solids.", "dft": "Plane-wave PAW DFT in our DFT code. Each adsorbed fragment and each step was calculated alone on a slab about 11 to 14 Å wide. Learned potentials proposed poses and paths, and rev-vdW-DF2 gave the structures and the adsorbates' harmonic vibrations. r²SCAN+rVV10, optB88-vdW and RPBE are single points on those. optB88-vdW is close kin to rev-vdW-DF2, so their agreement shows little. RPBE has no dispersion, and can leave a molecule unbound on those structures, which acts as a false barrier to its landing, so its kinetics means little for bulky precursors.", "network": "The steps were listed by rule: the loss of each ligand, the scissions of small fragments, chosen transfers of H and of ligands, and the ways to volatile products. A step outside that list may be faster. A metal complex or silane that any of our cycles doses is taken only in the pose in which it lands, even where a step makes it on the face. Some have a form that is lower by 0.2 to about 2 eV, so such a step can be far too slow. A larger ligand breaks down only by the one or two routes that a rough search with the learned potential PET-MAD found easiest, and takes H in one order. That choice matters: for one Ru precursor, adding other cycles' carbon fragments cut the growth 7 to 600 times, and the precursor's own deposition thousands of times. The co-reactant by itself runs on all this cycle's steps, which depend on the precursor's ligands, so its own deposit, and whether growth counts as self-limited, can differ greatly between cycles on one face.", "rates": "Harmonic transition-state theory, on the adsorbates' own modes less a saddle's lowest, with those under 50 cm⁻¹ raised to that, and ideal gases with their full entropy. There's no tunnelling, and equivalent paths count once. Diffusion and a molecule's landing in its adsorbed state are assumed to have no barrier. An atom joins or leaves a solid, with no barrier, as a bare adatom. On a flat face a lone one usually lies well above the solid, so the last ligand may leave more easily at a real step or island. A metal atom can also do so with one of the face's O, as at a kink, and in a further run with one halogen. Either can give etching, which may or may not be real. Where DFT's layers of a compound film's own elements, or of Al or Zn, gather into islands, atoms also pass straight between those and the solids, which can speed etching as well as growth, though a step's values are a lone adatom's. Other atoms first have to leave theirs.", "simulation": "Our own mean-field rate equations, with 15 sites a nm² and nothing fitted to measurements, ran from the clean face for up to 100 cycles. Residues can go on building up for thousands, so even a growth that isn't marked as still changing may later fall, or stop. By-products never return, one with a metal, Si or B but no C or H leaves no faster than its vapour pressure in that functional allows (where it isn't also a reactant, and the calculated solids and 100 Pa of O2 can make it up; RPBE's is often many powers of ten above the others', and can give false etching), and the face keeps its structure. In a cycle, residues stay on top and block the face, and a solid that their chemical potentials favour is only noted. The precursor was also run by itself, on the steps that all its cycles on this face share, and once more with its metal's carbides, nitrides, oxides and phosphides free to grow and one atomic layer of the film within reach. Any carbon of its own can also become graphite, with no barrier, in a third such run, and in no other. In those three its own O, and its N except on a nitride, are crowded as its other fragments are. No other solid has a surface of its own, so the model can miss the growth of an oxide that ends a real window. The cycles ended sooner only where they repeated exactly, or were very slow to integrate. Any others are marked as still changing if their deposit varied by over 5% plus 0.005 atoms a nm² in the last 30, unless they swing. A swing's mean can depend on the time steps. The metal and each calculated compound of the film's two elements can grow, with no barrier to nucleation or to mixing, though a bare metal atom reaches a compound only through its pure solid, and one atomic layer of the earlier film can react in each cycle, or in the whole of a reactant's run by itself. Many windows rest on that depth. Bare foreign adatoms that are under 1e-20 a site name no solid, unless the face also holds islands of them, or bare carbon chains.", "crowding": "A fragment's binding weakens as in DFT's layers of it, or of one with the same two or more atoms other than H, and steeply beyond the densest, which a small cell can make too sharp for a large ligand. Any other, and NH3, is raised by the layer's spreading pressure times its van der Waals footprint, and if it's volatile by at most its binding. Any attraction in DFT's layers is left out, unless single atoms gather into islands. A gas with a calculated vapour pressure counts as volatile above 1e-4 Pa, a sharp switch that can itself start or stop the growth. Only this cycle's own layers lend their curves, so another cycle on this face may crowd the same fragment differently. A molecule that may lie on top of the layer takes almost no room, so one that evaporates slowly can pile up past a layer. A metal complex's saddle is raised as its reactants are, and any other by the mean of its two sides. There are no hydrogen bonds between unlike species, so NH3 and H2O are hindered too much. In 5678 of our rev-vdW-DF2 calculations of a fragment or a saddle in a layer of another, made after this rule was chosen, the mean rise was 0.52 eV, and 0.80 eV by this rule, whose mean error was 0.50 eV (77% of the rises' mean size). 40% of those layers were of O, CO, Cl or F, and 75% on pure metals. A full layer can jam, since a step's products need their whole size in it, which can give a false lack of growth. Growth can be very sensitive to those sizes: making one residue 7% smaller cut one cycle's a hundredfold, and giving fragments that differ only in H their own sizes, in place of one, moved some onsets by over 200 K, in several functionals alike. The model also assumes that H crowds only H, that bare metal atoms crowd only each other, that a co-reactant's own O, N, halogen, Si, B, Al or Zn species crowd only each other (but for O beside a halide or oxide precursor), and that all the rest crowd each other. In DFT's layers those groups do crowd each other. The assumption stands in for a real layer's defects and for reactions on top of it, so the groups' amounts can add up to more than a real face holds. One further run has a single group. Where a layer was calculated in two cells, and its lone fragment binds more strongly in the wider one than in the narrower, that gain is left out, as is any smaller repulsion."}, "checks_against_measurements": ["This model missed our pass mark against published processes (70% of each outcome right, and temperatures within 50 K, better than guessing their median and 75% in order). So did an earlier version, whose cases guided its changes. It ran at its own doses, on flat faces, and is fitted to no case, but wasn't built blind to any. Growth counted, self-limited or not, at any temperature that the paper tried, unless one foreign solid stayed favoured. The figures are rev-vdW-DF2's. Its new cases are too few for a pass. Of 6 processes that grew the metal, it grew it in 3, but all of those are just old cases with one more dose. In 6 that grew an oxide or a nitride, it grew no metal, but nothing else either. For 7 precursors, its temperatures of decomposition were a mean 219 K from the published ones (42% of the absolute temperature; +162 K with its sign), or 120 K (23%; +40 K) if their carbon can become graphite, against 85 K for guessing their median. Many of the published ones are only upper bounds, and one is disputed. On the old cases, which are no test of the changes, it grew the metal in 19 of the 24 that did (RPBE in 4, and rev-vdW-DF2 in 2 if every adsorbate crowds every other), and wrongly in 3 of the 11 that didn't. It was off by 78 K (16%; +58 K) in 18 lowest reported temperatures of growth, against 47 K for guessing, and by 267 K (50%; +255 K) in 8 of decomposition, or 126 K (24%; +37 K) with graphite, against 86 K. Temperatures outside 50 to 650 °C count as those ends, and without graphite 9 of the 15 precursors didn't decompose below 650 °C. Most of the processes that grew the metal burn the ligands of Ru, Rh or Ir, and none confirms the model's growth from a chloride, or of a silicide or an aluminide.", "Against the tabulated enthalpies of 26 whole reactions of 12 precursors (halides, carbonyls and RuO₄), for each molecule of precursor, the mean absolute error was 1.57 eV (47% of the mean size) in rev-vdW-DF2, 1.59 (47%) in r²SCAN+rVV10, 1.94 (57%) in optB88-vdW and 1.76 (52%) in RPBE. Every one was too far uphill in every method, so the methods' spread doesn't show this error. VASP repeated three of them in all but RPBE, and was a further 0.05 to 0.36 eV uphill (2% to 13% of the error). In rev-vdW-DF2, 93 differences between them of over 0.3 eV (5.1 on average) were 15% off, and 95% had the right sign. So rev-vdW-DF2 missed our pass mark (0.5 eV and 15%). For 3 that burn two precursors' ligands, the mean absolute error was 5.53 eV (8.9% of the mean size) in rev-vdW-DF2, 4.46 (7.1%) in r²SCAN+rVV10, 5.67 (9.1%) in optB88-vdW and 4.88 (7.8%) in RPBE. So rev-vdW-DF2 missed our pass mark (the same).", "Against 15 barriers of small molecules on Ru, Rh, Ir and NiAl, derived from measurements (three are those of functionals that match molecular beams, one of them RPBE), the mean absolute error was 0.41 eV (46% of the mean size) in rev-vdW-DF2, 0.50 (55%) in r²SCAN+rVV10, 0.35 (39%) in optB88-vdW and 0.16 (18%) in RPBE. On average rev-vdW-DF2 put the 7 from the gas 0.56 eV (77%) too low, the 5 splittings on the surface 0.29 eV (31%) too low and the 3 recombinations 0.28 eV (22%) too high. In rev-vdW-DF2, 29 differences between them of over 0.2 eV (0.87 on average) were 58% off, and 86% had the right sign. So rev-vdW-DF2 missed our pass mark (0.2 eV and 25%, with differences under 50% off and 85% right in sign). RPBE met it. Trends between faces are barely tested. No measured case had a halogen, a precursor or a large ligand, or was on Mo or a silicide.", "Against 9 binding energies of H, O and small molecules on Ru, Rh and Ir, derived from measurements, the mean absolute error was 0.33 eV (29% of the mean size) in rev-vdW-DF2, 0.49 (43%) in r²SCAN+rVV10, 0.33 (29%) in optB88-vdW and 0.29 (25%) in RPBE. In rev-vdW-DF2, all of them were too strong. RPBE's error is mostly that of NH₃ and two alkanes, which it binds too weakly or not at all. In rev-vdW-DF2, 7 differences between them of over 0.2 eV (0.61 on average) were 25% off, and 100% had the right sign. So rev-vdW-DF2 missed our pass mark (0.2 eV and 25%, with differences under 50% off and 85% right in sign). Trends between faces are barely tested. No measured case had a halogen, a precursor or a large ligand, or was on Mo or a compound."], "this_network": {"fragments": 102, "steps": {"with a saddle": 152, "with no saddle on their lowest proposed path": 3, "with an estimated top": 4}, "layers": 20}, "how_steps_are_given": "Each functional's list is the reaction energy and the barrier (electronic, in eV), and log10 of the rate constant per second at 200, 300 and 400 °C. All are for the bare face, and count from reactants that lie apart, so crowding changes them. A rate is the constant times each reactant's coverage, and a landing's is for one site at its dose's pressure. The bonds and the prefactor are rev-vdW-DF2's, and the prefactor goes with the electronic barrier at 300 °C. The lists of fastest steps rank only scissions, chosen transfers and desorption, and not additions or most other reverse steps, which may be faster.", "cycle": {"simulation": "rev-vdW-DF2's at 325 °C", "outcome": "the cycles deposit an excess of the co-reactant's metal, off the film's composition, with solid C favoured; a dose converts or removes nearly all of the main solid within reach, so the amounts may depend on that assumed depth; the co-reactant by itself, from the clean face, goes on depositing its own metal", "its last cycle's balance for each Ru atom, to two figures, without traces but with side reactions, which an endless supply of gas can make huge": "Ru(acac)3(g) + 5400 [Al(N(CH3)2)3]2(g) + 450 Al(N(CH3)2)3(g) → 0.046 Ru4Al13(s) + 0.81 RuAl6(s) + 140 Al(s) + 0.48 Al(N(CH3)2)2(acac)(g) + 0.28 AlH2(acac)(g) + 11000 AlH(N(CH3)2)2(g) + 320 AlH2(N(CH3)2)(g) + 0.059 AlH3(g) + 0.16 Hacac(g) + 0.55 CH3CHCHC(CH3)O(g) + 0.23 CH2CCHCCH(g) + 0.22 CH3CHCH2(g) + 220 HN(CH3)2(g) + 12000 CH3NCH2(g) + 0.59 CH3CHO(g) + 3.4 CH3CCH(g) + 2.6 C2H4(g) + 0.41 CH3NH2(g) + 16 CH2NH(g) + 0.53 C2H2(g) + 2.9 CO(g) + 7.1 H2(g) + 1.3 CH3(g) + CH4(g) + 0.24 NH3(g) + 0.073 H2O(g)", "route": "One closed route along that cycle's net flows, for one unit of RuAl6. Others run beside it, so its net reaction needn't be the balance. This route uses up RuAl6 in the dose of Ru(acac)3, unlike the simulated dose as a whole, which gains it. On balance this route takes up no H2.", "net": {"reaction": "Ru(acac)3(g) + 9/2 [Al(N(CH3)2)3]2(g) → RuAl6(s) + 3 Al(N(CH3)2)2(acac)(g) + 21/2 HN(CH3)2(g) + 21/2 CH3NCH2(g)", "electronic energy, and free energy at 200, 300 and 400 °C with each gas at 1 bar, in eV": {"rev-vdW-DF2": [17.38, 0.65, -2.56, -5.74], "r²SCAN+rVV10": [19.23, 2.49, -0.71, -3.89], "optB88-vdW": [19.46, 2.73, -0.47, -3.65], "RPBE": [8.01, -8.72, -11.92, -15.11]}, "agreement": "The functionals agree on the sign at 300 °C, where they differ by up to 11.45 eV, or 292% of its mean size.", "by_other_methods": {"about": "Enthalpy at 298 K, partly from measurement. The gases and the solid's free atoms are in each method, in Gaussians, with rev-vdW-DF2's vibrations. The atoms condense by their elements' measured enthalpies of sublimation (CRC Handbook, 2000), and a compound forms from its elements in rev-vdW-DF2. It has no spin–orbit coupling, whose lowering of a heavy atom would put deposition further downhill. No rate or simulation uses it. Against the tabulated enthalpies of 12 reductions of gaseous halides and oxides by H₂, the mean absolute error was 0.46 eV (20% of the mean size) in ωB97M-V, 0.55 (23%) in ωB97M(2) and 0.35 (15%) in CCSD(T). So ωB97M-V missed our pass mark (0.5 eV and 15%). On the 26 reactions by which the slabs' methods were checked, the mean absolute error was 0.72 eV (21% of the mean size) in ωB97M-V, 0.85 (25%) in ωB97M(2) and 0.32 (9.4%) in CCSD(T). On the 3 that burn ligands, the mean absolute error was 1.68 eV (2.7% of the mean size) in ωB97M-V, 1.68 (2.7%) in ωB97M(2) and 0.32 (2.1%) in CCSD(T) (on the 1 that gave a value). No scored case had Rh or Ir.", "enthalpy_at_25_°C_eV": {"ωB97M-V": 18.47, "ωB97M(2)": 18.48}}}, "doses": [{"dose": "Ru(acac)3", "sum": "25/11 RuAl6(s) + Ru(acac)3(g) → 9/11 Ru4Al13(s) + 3 Al(acac)*", "steps": [{"step": "Ru(acac)3(g) → Ru(acac)3*", "rev-vdW-DF2": [0.0, 3.6, 3.6, 3.5], "r²SCAN+rVV10": [-3.42, 0.0, 3.6, 3.6, 3.5], "optB88-vdW": [-3.85, 0.0, 3.6, 3.6, 3.5], "RPBE": [-0.87, 0.0, 3.6, 2.3, 1.3]}, {"step": "Ru(acac)3* → Ru(acac)2* + acac*", "note": "Its top isn't a converged saddle, but is held where a learned potential's was.", "rev-vdW-DF2": [7.8, 8.8, 9.4], "r²SCAN+rVV10": [-4.04, 0.48, 8.4, 9.3, 9.9], "optB88-vdW": [-4.34, 0.52, 7.9, 8.9, 9.6], "RPBE": [-3.95, 0.76, 5.4, 6.8, 7.7], "log10_prefactor": 13.5}, {"step": "Ru(acac)2* → Ru(acac)* + acac*", "rev-vdW-DF2": [0.44, 0.88, 4.1, 5.7, 6.9], "r²SCAN+rVV10": [0.81, 0.9, 3.8, 5.5, 6.7], "optB88-vdW": [0.41, 0.88, 4.1, 5.7, 6.9], "RPBE": [0.11, 0.66, 6.4, 7.7, 8.5], "bonds_at_the_saddle": "Ru–C 3.15 Å", "log10_prefactor": 13.4}, {"step": "Ru(acac)* → Ru* + acac*", "note": "Its lowest proposed path only rose, with no saddle, so the barrier is a lower bound for that path.", "rev-vdW-DF2": [8.6, 9.3, 9.8], "r²SCAN+rVV10": [0.61, 0.61, 5.8, 6.9, 7.8], "optB88-vdW": [0.27, 0.27, 9.4, 10.0, 10.4], "RPBE": [0.25, 0.25, 9.6, 10.2, 10.5], "log10_prefactor": 12.3}, {"step": "Ru* → Ru(s)", "reaction_energy_eV": {"rev-vdW-DF2": -1.54, "r²SCAN+rVV10": -1.83, "optB88-vdW": -1.37, "RPBE": -1.11}}, {"step": "4/11 RuAl6(s) → 1/11 Ru4Al13(s) + Al*", "times": "25/4", "reaction_energy_eV": {"rev-vdW-DF2": 0.8, "r²SCAN+rVV10": 1.06, "optB88-vdW": 0.71, "RPBE": 0.76}}, {"step": "Al* + acac* → Al(acac)*", "times": "3", "rev-vdW-DF2": [-1.0, 0.28, 10.8, 11.4, 11.9], "r²SCAN+rVV10": [-1.17, 0.16, 12.1, 12.5, 12.8], "optB88-vdW": [-1.02, 0.26, 11.1, 11.6, 12.0], "RPBE": [-0.63, 0.21, 11.6, 12.1, 12.4], "bonds_at_the_saddle": "Al–O 3.37 Å", "log10_prefactor": 13.9}, {"step": "4/13 Ru(s) + Al* → 1/13 Ru4Al13(s)", "times": "13/4", "reaction_energy_eV": {"rev-vdW-DF2": -1.43, "r²SCAN+rVV10": -1.78, "optB88-vdW": -1.38, "RPBE": -1.39}}]}, {"dose": "Al(N(CH3)2)3", "sum": "9/11 Ru4Al13(s) + 9/2 [Al(N(CH3)2)3]2(g) + 3 Al(acac)* → 36/11 RuAl6(s) + 3 Al(N(CH3)2)2(acac)(g) + 21/2 HN(CH3)2(g) + 21/2 CH3NCH2(g)", "steps": [{"step": "[Al(N(CH3)2)3]2(g) → 2 Al(N(CH3)2)3*", "times": "9/2", "rev-vdW-DF2": [-4.02, 0.0, 4.7, 4.6, 4.3], "r²SCAN+rVV10": [-4.12, 0.0, 4.7, 4.6, 4.5], "optB88-vdW": [-4.07, 0.0, 4.7, 4.6, 4.5], "RPBE": [-1.45, 0.0, -0.3, -1.7, -2.7]}, {"step": "Al(N(CH3)2)3* → Al(N(CH3)2)2* + N(CH3)2*", "times": "9", "rev-vdW-DF2": [0.3, 0.8, 5.1, 6.5, 7.5], "r²SCAN+rVV10": [0.52, 0.93, 3.7, 5.4, 6.6], "optB88-vdW": [0.36, 0.78, 5.2, 6.6, 7.6], "RPBE": [0.12, 0.64, 6.7, 7.9, 8.7], "bonds_at_the_saddle": "Al–N 3.14 Å", "log10_prefactor": 13.5}, {"step": "Al(N(CH3)2)2* → Al(N(CH3)2)* + N(CH3)2*", "times": "9", "rev-vdW-DF2": [0.53, 0.94, 3.6, 5.3, 6.5], "r²SCAN+rVV10": [0.81, 1.16, 1.3, 3.4, 4.9], "optB88-vdW": [0.52, 0.92, 3.8, 5.5, 6.6], "RPBE": [0.42, 0.98, 3.2, 5.0, 6.2], "bonds_at_the_saddle": "Al–N 3.14 Å", "log10_prefactor": 13.6}, {"step": "Al(N(CH3)2)* → Al* + N(CH3)2*", "times": "9", "rev-vdW-DF2": [0.43, 0.9, 4.3, 5.9, 7.0], "r²SCAN+rVV10": [0.58, 1.13, 1.7, 3.8, 5.2], "optB88-vdW": [0.41, 0.83, 5.0, 6.5, 7.5], "RPBE": [0.29, 0.84, 4.9, 6.4, 7.4], "bonds_at_the_saddle": "Al–N 3.46 Å", "log10_prefactor": 13.7}, {"step": "Al(acac)* + N(CH3)2* → Al(N(CH3)2)(acac)*", "times": "3", "rev-vdW-DF2": [-0.91, 0.32, 9.5, 10.1, 10.5], "r²SCAN+rVV10": [-1.41, 0.29, 9.8, 10.3, 10.7], "optB88-vdW": [-0.87, 0.3, 9.7, 10.3, 10.6], "RPBE": [-0.86, 0.46, 8.0, 8.8, 9.4], "bonds_at_the_saddle": "Al–N 3.47 Å", "log10_prefactor": 12.9}, {"step": "Al(N(CH3)2)(acac)* + N(CH3)2* → Al(N(CH3)2)2(acac)*", "times": "3", "rev-vdW-DF2": [0.05, 0.31, 9.3, 9.9, 10.3], "r²SCAN+rVV10": [-0.03, 0.28, 9.7, 10.2, 10.6], "optB88-vdW": [-0.04, 0.27, 9.7, 10.2, 10.6], "RPBE": [0.08, 0.56, 6.7, 7.7, 8.4], "bonds_at_the_saddle": "Al–N 3.40 Å", "log10_prefactor": 12.6}, {"step": "Al(N(CH3)2)2(acac)* → Al(N(CH3)2)2(acac)(g)", "times": "3", "rev-vdW-DF2": [3.39, 3.39, -13.9, -7.7, -3.4], "r²SCAN+rVV10": [3.45, 3.45, -14.6, -8.2, -3.8], "optB88-vdW": [3.61, 3.61, -16.3, -9.6, -5.0], "RPBE": [1.14, 1.14, 10.1, 12.1, 13.1], "log10_prefactor": 22.1}, {"step": "N(CH3)2* → CH3NCH2* + H*", "times": "21/2", "rev-vdW-DF2": [0.45, 2.4, 4.3, 5.7], "r²SCAN+rVV10": [0.68, 1.28, 1.3, 3.5, 5.0], "optB88-vdW": [1.17, 2.5, 4.5, 5.8], "RPBE": [0.45, 1.16, 2.6, 4.5, 5.9], "bonds_at_the_saddle": "C–H 1.85 Å", "log10_prefactor": 14.7}, {"step": "N(CH3)2* + H* → HN(CH3)2*", "times": "21/2", "rev-vdW-DF2": [0.11, 1.08, 2.7, 4.7, 6.1], "r²SCAN+rVV10": [-0.16, 0.91, 4.5, 6.2, 7.3], "optB88-vdW": [0.22, 1.23, 1.2, 3.4, 5.0], "RPBE": [0.08, 1.16, 1.9, 4.0, 5.5], "bonds_at_the_saddle": "N–H 1.48 Å", "log10_prefactor": 14.2}, {"step": "HN(CH3)2* → HN(CH3)2(g)", "times": "21/2", "rev-vdW-DF2": [1.14, 1.14, 5.8, 7.7, 9.0], "r²SCAN+rVV10": [1.22, 1.22, 5.0, 7.0, 8.4], "optB88-vdW": [5.4, 7.4, 8.7], "RPBE": [0.47, 0.47, 12.9, 13.1, 13.1], "log10_prefactor": 17.7}, {"step": "CH3NCH2* → CH3NCH2(g)", "times": "21/2", "rev-vdW-DF2": [1.63, 1.63, 1.0, 3.9, 5.9], "r²SCAN+rVV10": [1.56, 1.56, 1.7, 4.5, 6.4], "optB88-vdW": [1.72, 1.72, 0.0, 3.1, 5.2], "RPBE": [0.91, 0.91, 8.7, 10.2, 11.3], "log10_prefactor": 18.2}, {"step": "1/11 Ru4Al13(s) + Al* → 4/11 RuAl6(s)", "times": "9", "reaction_energy_eV": {"rev-vdW-DF2": -0.8, "r²SCAN+rVV10": -1.06, "optB88-vdW": -0.71, "RPBE": -0.76}}]}]}, "competing_reactions": {"fastest_steps_of_each_reactant_and_ligand": {"Ru(acac)3*": [{"step": "Ru(acac)3* + H* → Ru(acac)2* + Hacac*", "note": "Its top isn't a converged saddle, but is held where a learned potential's was.", "rev-vdW-DF2": [10.4, 10.7, 10.9], "r²SCAN+rVV10": [-4.24, 0.0, 12.7, 12.6, 12.6], "optB88-vdW": [-4.16, 0.27, 9.3, 9.8, 10.2], "RPBE": [-3.81, 0.23, 9.8, 10.2, 10.5], "log10_prefactor": 12.2}, {"step": "Ru(acac)3* → Ru(acac)2* + acac*", "values": "as above"}, {"step": "Ru(acac)3* → Ru(CH3C(O)CC(CH3)O)(acac)2* + H*", "rev-vdW-DF2": [-7.6, -4.4, -2.1], "r²SCAN+rVV10": [-2.31, 2.32, -11.2, -7.4, -4.6], "optB88-vdW": [-2.63, 2.04, -8.2, -4.9, -2.5], "RPBE": [-1.74, 3.02, -18.7, -13.5, -9.9], "bonds_at_the_saddle": "C–H 1.47 Å", "log10_prefactor": 13.1}, {"step": "Ru(acac)3* → Ru(acac)3(g)", "rev-vdW-DF2": [-15.2, -8.7, -4.2], "r²SCAN+rVV10": [3.42, 3.42, -14.5, -8.2, -3.8], "optB88-vdW": [3.85, 3.85, -19.1, -12.0, -7.0], "RPBE": [0.87, 0.87, 12.7, 13.1, 13.1], "log10_prefactor": 21.9}], "Al(N(CH3)2)3*": [{"step": "Al(N(CH3)2)3* → Al(N(CH3)2)2* + N(CH3)2*", "values": "as above"}, {"step": "Al(N(CH3)2)3* → Al(N(CH3)2)3(g)", "rev-vdW-DF2": [2.96, 2.96, -10.9, -5.5, -1.8], "r²SCAN+rVV10": [3.12, 3.12, -12.6, -6.9, -3.0], "optB88-vdW": [3.05, 3.05, -11.9, -6.4, -2.5], "RPBE": [1.15, 1.15, 8.4, 10.4, 11.7], "log10_prefactor": 20.5}], "H2*": [{"step": "H2* → H2(g)", "rev-vdW-DF2": [0.05, 0.05, 11.7, 11.7, 11.6], "r²SCAN+rVV10": [0.04, 0.04, 11.8, 11.7, 11.6], "optB88-vdW": [0.06, 0.06, 11.6, 11.6, 11.5], "RPBE": [-0.01, 0.0, 12.3, 12.1, 12.0], "log10_prefactor": 12.1}, {"step": "H2* → 2 H*", "rev-vdW-DF2": [-0.34, 0.86, 1.5, 2.9, 3.9], "r²SCAN+rVV10": [-0.15, 0.84, 1.6, 3.0, 4.0], "optB88-vdW": [-0.44, 0.91, 0.9, 2.4, 3.4], "RPBE": [-0.33, 0.98, 0.2, 1.8, 3.0], "bonds_at_the_saddle": "H–H 1.11 Å", "log10_prefactor": 10.4}], "acac*": [{"step": "acac* → CH3C(CH)O* + CH3CO*", "rev-vdW-DF2": [0.44, 0.46, 8.3, 9.1, 9.7], "r²SCAN+rVV10": [0.48, 0.48, 8.4, 9.2, 9.8], "optB88-vdW": [0.36, 0.41, 8.8, 9.6, 10.1], "RPBE": [0.0, 0.36, 9.4, 10.0, 10.5], "bonds_at_the_saddle": "C–C 2.15 Å", "log10_prefactor": 13.2}, {"step": "acac* → CH3CCHC(CH3)O* + O*", "rev-vdW-DF2": [-0.13, 0.65, 6.7, 7.9, 8.7], "r²SCAN+rVV10": [0.04, 0.67, 6.5, 7.7, 8.6], "optB88-vdW": [-0.24, 0.58, 7.5, 8.5, 9.3], "RPBE": [-0.19, 0.64, 6.8, 8.0, 8.8], "bonds_at_the_saddle": "C–O 1.93 Å", "log10_prefactor": 13.7}, {"step": "acac* → CH3C(O)CC(CH3)O* + H*", "rev-vdW-DF2": [-0.01, 0.95, 5.5, 7.1, 8.2], "r²SCAN+rVV10": [0.02, 0.82, 6.9, 8.2, 9.2], "optB88-vdW": [-0.07, 1.06, 4.3, 6.1, 7.4], "RPBE": [-0.3, 0.83, 6.8, 8.2, 9.1], "bonds_at_the_saddle": "C–H 1.41 Å", "log10_prefactor": 15.4}], "N(CH3)2*": [{"step": "N(CH3)2* → CH3NCH2* + H*", "values": "as above"}]}, "the_precursor_alone": {"about": "One dose and purge of the precursor on the clean face at 400 °C, in rev-vdW-DF2's simulation.", "gases_given_off_less_taken_up_per_nm2": {"CH3CCH(g)": 4.9, "Ru(acac)3(g)": -3.5, "CH3CHCHC(CH3)O(g)": 3.2, "C2H2(g)": 3.1, "CH3CHO(g)": 2.5, "CH2CCHCCH(g)": 1.2, "CO(g)": 0.73}, "left_on_each_nm2": {"O*": 14}, "one_of_its_routes": "Ru(acac)3(g) → Ru(s) + 9/4 CH3CHCHC(CH3)O(g) + 3/4 CH2CCHCCH(g) + 15/4 O*", "steps": [{"step": "Ru(acac)3(g) → Ru(acac)3*", "values": "as above"}, {"step": "Ru(acac)3* → Ru(acac)2* + acac*", "values": "as above"}, {"step": "Ru(acac)2* → Ru(acac)* + acac*", "values": "as above"}, {"step": "Ru(acac)* → Ru* + acac*", "values": "as above"}, {"step": "acac* → CH3CCHC(CH3)O* + O*", "times": "3", "values": "as above"}, {"step": "CH3CCHC(CH3)O* → CH3CCHCCH3* + O*", "times": "3/4", "rev-vdW-DF2": [-0.39, 0.55, 7.7, 8.6, 9.3], "r²SCAN+rVV10": [-0.28, 0.55, 7.6, 8.6, 9.3], "optB88-vdW": [-0.52, 0.43, 8.9, 9.7, 10.2], "RPBE": [-0.37, 0.61, 7.0, 8.1, 8.9], "bonds_at_the_saddle": "C–O 2.10 Å", "log10_prefactor": 13.5}, {"step": "CH3CCHCCH3* → CH3CCHCCH2* + H*", "times": "3/4", "rev-vdW-DF2": [0.37, 1.24, 0.5, 2.5, 4.0], "r²SCAN+rVV10": [0.51, 1.39, -1.1, 1.2, 2.9], "optB88-vdW": [0.26, 1.24, 0.5, 2.6, 4.0], "RPBE": [0.18, 1.27, 0.2, 2.3, 3.8], "bonds_at_the_saddle": "C–H 1.81 Å", "log10_prefactor": 13.4}, {"step": "CH3CCHCCH2* → CH2CCHCCH2* + H*", "times": "3/4", "rev-vdW-DF2": [0.61, 1.36, -0.8, 1.4, 3.0], "r²SCAN+rVV10": [0.82, 1.55, -2.8, -0.3, 1.6], "optB88-vdW": [0.56, 1.38, -1.0, 1.3, 2.9], "RPBE": [0.72, 1.59, -3.2, -0.6, 1.3], "bonds_at_the_saddle": "C–H 1.79 Å", "log10_prefactor": 13.4}, {"step": "CH2CCHCCH2* → CH2CCHCCH* + H*", "times": "3/4", "rev-vdW-DF2": [0.21, 0.95, 3.6, 5.1, 6.1], "r²SCAN+rVV10": [0.09, 0.82, 5.0, 6.2, 7.1], "optB88-vdW": [0.42, 1.16, 1.4, 3.3, 4.6], "RPBE": [0.59, 1.4, -1.2, 1.1, 2.8], "bonds_at_the_saddle": "C–H 1.77 Å", "log10_prefactor": 13.4}, {"step": "CH3CCHC(CH3)O* + H* → CH3CHCHC(CH3)O*", "times": "9/4", "rev-vdW-DF2": [-0.92, 0.45, 8.6, 9.5, 10.1], "r²SCAN+rVV10": [-1.19, 0.26, 10.6, 11.1, 11.5], "optB88-vdW": [-0.85, 0.48, 8.2, 9.2, 9.8], "RPBE": [-0.91, 0.32, 10.0, 10.6, 11.0], "bonds_at_the_saddle": "C–H 1.83 Å", "log10_prefactor": 13.4}, {"step": "CH3CHCHC(CH3)O* → CH3CHCHC(CH3)O(g)", "times": "9/4", "rev-vdW-DF2": [2.71, 2.71, -9.4, -4.5, -1.0], "r²SCAN+rVV10": [2.69, 2.69, -9.2, -4.3, -0.9], "optB88-vdW": [2.83, 2.83, -10.6, -5.5, -1.9], "RPBE": [1.6, 1.6, 2.4, 5.3, 7.3], "log10_prefactor": 19.4}, {"step": "CH2CCHCCH* → CH2CCHCCH(g)", "times": "3/4", "rev-vdW-DF2": [3.07, 3.07, -12.3, -6.6, -2.7], "r²SCAN+rVV10": [3.26, 3.26, -14.3, -8.3, -4.1], "optB88-vdW": [2.9, 2.9, -10.5, -5.1, -1.4], "RPBE": [1.78, 1.78, 1.5, 4.7, 7.0], "log10_prefactor": 20.4}, {"step": "Ru* → Ru(s)", "values": "as above"}]}, "by_thermodynamics": {"about": "Each reactant's most favourable overall reaction by itself or with the film, whatever its rate, among the calculated solids and this network's gases, by rev-vdW-DF2's free energy at 300 °C.", "Ru(acac)3": {"reaction": "4 RuAl(s) + Ru(acac)3(g) → 2 Al2O3(s) + 5 Ru(s) + 39/4 C(s) + 21/4 CH4(g)", "electronic energy, and free energy at 200, 300 and 400 °C with each gas at 1 bar, in eV": {"rev-vdW-DF2": [-19.97, -21.89, -22.2, -22.49], "r²SCAN+rVV10": [-20.81, -22.72, -23.04, -23.33], "optB88-vdW": [-20.87, -22.78, -23.1, -23.39], "RPBE": [-15.9, -17.81, -18.13, -18.42]}, "agreement": "The functionals agree on the sign at 300 °C, where they differ by up to 4.97 eV, or 23% of its mean size."}, "Al(N(CH3)2)3": {"reaction": "4 RuAl(s) + [Al(N(CH3)2)3]2(g) → 6 AlN(s) + 4 Ru(s) + 3 C(s) + 9 CH4(g)", "electronic energy, and free energy at 200, 300 and 400 °C with each gas at 1 bar, in eV": {"rev-vdW-DF2": [-13.65, -18.98, -19.92, -20.84], "r²SCAN+rVV10": [-14.42, -19.75, -20.69, -21.61], "optB88-vdW": [-14.43, -19.76, -20.7, -21.62], "RPBE": [-12.83, -18.16, -19.1, -20.02]}, "agreement": "The functionals agree on the sign at 300 °C, where they differ by up to 1.60 eV, or 8% of its mean size."}, "H2": "none"}, "decomposition_in_the_gas": {"method": "Single points in Gaussian bases in our DFT code, on PBE0-D3(BJ) structures, for the single steps that a search with the learned potential OrbMol-v2 found likeliest. Saddles have transition-state theory's rates, and bonds that break without one a ceiling, from rejoining at every collision. The rates are for 10 Pa of the vapour in 100 Pa of N2, and are forward ones alone, so less is lost where the products rejoin. Surfaces, chains and routes of several steps aren't counted, and can be far faster. Against 5 measured rates of silanes' and aluminium alkyls' eliminations at high pressure, the rates were off by a mean factor of 18.1 in ωB97M-V, 19.8 in PBE0-D3(BJ) and 86.0 in r²SCAN-D4. As free-energy barriers, in ωB97M-V, 8 differences between them of over 0.2 eV (0.68 on average) were 29% off, and 100% had the right sign. So ωB97M-V missed our pass mark (tenfold, with differences under 50% off and 85% right in sign). No transition metal's rate was checked, nor the slowing at low pressure. These rates aren't in the simulation.", "Ru(acac)3": {"fastest_at_400_°C": "Ru(acac)3 → Ru(CH3C(O)CHCO)(acac)2 + CH3", "log10 of a ceiling on the calculated channels' forward rate per second at 200, 300 and 400 °C": {"ωB97M-V": [-11.2, -6.0, -2.2], "PBE0-D3(BJ)": [-10.8, -5.5, -1.7], "r²SCAN-D4": [-7.6, -3.1, 0.1], "ωB97M(2)": [-9.3, -4.5, -1.1]}}, "Al(N(CH3)2)3": {"fastest_at_400_°C": "Al(N(CH3)2)3 → AlH(N(CH3)2)2 + CH3NCH2", "doubts": ["These are the rates of the route through single Al(N(CH3)2)3 alone, and neither the vapour's rate nor a ceiling on it: at 300 °C it's mostly oligomers, which may decompose far faster by themselves.", "Some of these results are doubtful; see the notes after them."], "log10 of the calculated channels' forward rate per second at 200, 300 and 400 °C": {"ωB97M-V": [-10.5, -5.0, -1.2], "PBE0-D3(BJ)": [-9.6, -4.3, -0.5], "r²SCAN-D4": [-8.3, -3.2, 0.4], "ωB97M(2)": [-10.5, -5.0, -1.2], "CCSD(T)": [-10.8, -5.3, -1.4]}, "notes_on_the_results": {"doubts": ["The splitting of Al2(N(CH3)2)6 isn't counted as decomposition. In ωB97M-V, under 0.1% of the formula units in 10 Pa are single Al(N(CH3)2)3 at 100 °C, and 16.8% at 400 °C. The total lacks their reactions with each other, and the oligomers' own channels."]}}, "H2": {"fastest_at_400_°C": "H2 → 2 H", "log10 of a ceiling on the calculated channels' forward rate per second at 200, 300 and 400 °C": {"ωB97M-V": [-39.8, -31.6, -25.8], "PBE0-D3(BJ)": [-38.0, -30.1, -24.5], "r²SCAN-D4": [-39.4, -31.3, -25.6], "ωB97M(2)": [-39.8, -31.6, -25.8], "CCSD(T)": [-40.2, -31.9, -26.1]}}}}, "simulated_growth": {"about": "Simulated every 25 °C. Growth is the metal's atoms a nm² in the last cycle, and counts from 0.15. It's unlimited, as in chemical vapour deposition, if it's over 30 or if a dose of the precursor by itself still deposits over a quarter as much after 200 to 1,900 s of it, on the shared steps, which lack any traps or routes that this cycle's add. That deposit may then still be changing, by tenfold or more. What one reactant deposits otherwise is named at about that share, and etching is a net loss of the metal. Such rates assume an endless supply of gas. Self-limited growth needn't be saturated, since the cycle may clear the residues that stop a reactant by itself. A window is where growth is self-limited, the metal's share of the deposit is within 9 at.% of the film's, the precursor doesn't go on depositing with its residues, and no foreign solid is named. One is named only if it's favoured at the end of every dose (in unlimited growth, of the precursor's), among the elements and the incomplete set of compounds, nearly all binary, that were calculated. The face also has to hold over one atom a nm² of each of its foreign elements, even if only in whole ligands, so a solid may be favoured within a window too. Of several, the one that gains most for each of its atoms is named, though another may be more stable. Where the cycles swing, and no solid passes that test in all of them, one that passes it in over half of them is named. All four functionals put every checked deposition from a halide, a carbonyl or RuO4 too far uphill, by about half of its enthalpy's mean size, so a lack of growth, or etching, may be false even where they agree.", "doubt": "The precursor's carbon has no sink in the model's main runs, so any that stays shuts the face, and limits the growth by assumption. A lack of deposition by the precursor alone, or a window's upper end, is therefore no sign that it's stable. In the other limit, if its carbon can also become graphite with no barrier, which may be too easy, the precursor alone still stops up to 650 °C in rev-vdW-DF2. Other residues, or fragments that don't reach bare C, can still shut the face, so that is no sign of stability either. Near or below the simulated amounts of O*, DFT's layers rebuild the face or react, so their saturation is unsure, and a real face may go on reacting.", "rev-vdW-DF2": {"°C": [100, 150, 200, 250, 300, 350, 400], "Ru in a cycle": [0.011, 0.0094, 0.05, 0, 0.0056], "Al in a cycle": [0, 0, 0, 0, 0.011], "Ru from the precursor alone, with no sink for its carbon": [0, 0.019, 0, 0.011, 0, 0, 0], "Ru from the precursor alone, if its residues can form solids, and its carbon graphite, with no barrier": [0, 0.019, 0, 0.021, 0, 0, 0], "atoms from Al(N(CH3)2)3 alone, in one dose after a long exposure of the clean face": [0, 0.087, 0.13, 4.6, 110, 1200, 10000], "still_changing_in_the_last_cycle": "125, 200 to 225 and 300 °C", "earlier_cycles_that_did_grow_where_the_last_doesn't,_if_ten_or_more": {"150 °C": 18, "200 °C": 47, "225 °C": 36, "250 °C": 27, "275 °C": 18}, "where_the_layer_swings_from_cycle_to_cycle_so_that_the_last_ones'_mean_is_given": "450 °C", "C left in broken ligands by its first dose": [9.8, 0], "at_300_°C_where_the_cycles_give_no_growth": {"most_limiting_step": "2 OH* → H2O* + O*, in the dose and purge of H2. Its barrier on the bare face is 1.03 eV. Made ten times faster both ways, it raises the growth a few cycles later from 0.0056 to 0.036, the most of 35 tried that pile up no residue. Over the last 20 of 200 more cycles the mean growth is 0.076 with that haste, and 0.0056 without."}}, "r²SCAN+rVV10": {"°C": [100, 150, 200, 250, 300, 350, 400], "Ru in a cycle": [0, 0, 0], "Al in a cycle": [0, 0, 0], "Ru from the precursor alone, with no sink for its carbon": [0, 0, 0.011, 0.0061, 0, 0], "Ru from the precursor alone, if its residues can form solids, and its carbon graphite, with no barrier": [0, 0, 0.011, 0.019, 0.0059, 0, 0], "atoms from Al(N(CH3)2)3 alone, in one dose after a long exposure of the clean face": [0, 0, 0.0094, 0.022], "at_275_°C_where_the_cycles_give_no_growth": {"most_limiting_step": "None was confirmed. Making Al(N(CH3)2)2* + acac* → Al(N(CH3)2)2(acac)* ten times faster both ways raises the growth a few cycles later from 0.1 to 0.33, the most of 19 tried that pile up no residue, but that gain fades. Over the last 20 of 200 more cycles the mean growth is 0.0015 with that haste, and 0.00048 without. No other step was followed so long."}}, "optB88-vdW": {"°C": [100, 150, 200, 250, 300, 350, 400], "Ru in a cycle": [0, 0.013, 0, 0, 0, 0], "Al in a cycle": [0, 0, 0, 0, 0], "Ru from the precursor alone, with no sink for its carbon": [0, 0.0053, 0.0088, 0, 0, 0, 0], "Ru from the precursor alone, if its residues can form solids, and its carbon graphite, with no barrier": [0, 0.0053, 0.0088, 0, 0, 0, 0], "atoms from Al(N(CH3)2)3 alone, in one dose after a long exposure of the clean face": [0, 0.016, 0.049, 1.1, 32, 450, 4200], "still_changing_in_the_last_cycle": "175 °C", "earlier_cycles_that_did_grow_where_the_last_doesn't,_if_ten_or_more": {"200 °C": 20, "225 °C": 14}, "C left in broken ligands by its first dose": [5.3, 11, 0.0096, 0], "at_400_°C_where_the_cycles_give_no_growth": {"most_limiting_step": "AlH(N(CH3)2)2* → AlH(N(CH3)2)2(g), in the dose and purge of Al(N(CH3)2)3. Its barrier on the bare face is 3.35 eV. Made ten times faster both ways, it raises the growth a few cycles later from 0.07 to 0.17, the most of 54 tried that pile up no residue. Over the last 20 of 200 more cycles the mean growth is 0.17 with that haste, and 0.07 without."}}, "RPBE": {"°C": [100, 150, 200, 250, 300, 350, 400], "Ru in a cycle": [0, 0, 0, 0.0083, 0.0053, 0, 0], "Al in a cycle": [0], "Ru from the precursor alone, with no sink for its carbon": [0, 0, 0, 0, 0, 0, 0], "Ru from the precursor alone, if its residues can form solids, and its carbon graphite, with no barrier": [0, 0, 0, 0, 0, 0, 0], "atoms from Al(N(CH3)2)3 alone, in one dose after a long exposure of the clean face": [0, 0.043, 0.2, 1.3, 11], "still_changing_in_the_last_cycle": "150 to 200 °C", "C left in broken ligands by its first dose": [0, 0], "at_250_°C_where_the_cycles_give_no_growth": {"most_limiting_step": "None was confirmed. Making Ru(acac)3* + H* → Ru(acac)2* + Hacac* ten times faster both ways raises the growth a few cycles later from 0.0083 to 0.015, the most of 33 tried that pile up no residue, but that gain fades. Over the last 20 of 200 more cycles the mean growth is 0.012 with that haste, and 0.0083 without. No other step was followed so long."}}, "rev-vdW-DF2, if every adsorbate crowds every other": {"50 to 100 °C": "no growth of RuAl, with solid C favoured", "125 to 175 °C": "no growth of RuAl, with solid Al2O3 favoured", "200 °C": "no growth of RuAl, with solid C favoured", "225 °C": "no growth of RuAl, with solid Al2O3 favoured", "250 to 425 °C": "no growth of RuAl, with solid Al2O3 favoured; the co-reactant by itself, from the clean face, goes on depositing its own metal"}}, "one_simulated_cycle": {"about": "Only the largest amounts are given.", "doses": [{"dose": "Ru(acac)3", "gases_given_off_less_taken_up": {"CH3(g)": 2.9, "CH3CCH(g)": 2.8, "CH3CHCHC(CH3)O(g)": 1.7, "C2H2(g)": 1.3}, "left_after_its_purge": {"O*": 9.3, "Al*": 5.7, "AlH(acac)*": 1.5, "CHCCHCCH*": 0.99, "AlH2(acac)*": 0.059, "CH3C(C)O*": 0.053}, "change_in_solids": {"Al(s)": -14, "Ru4Al13(s)": 0.42}}, {"dose": "Al(N(CH3)2)3", "gases_given_off_less_taken_up": {"CH3NCH2(g)": 37000, "AlH(N(CH3)2)2(g)": 34000, "[Al(N(CH3)2)3]2(g)": -17000, "Al(N(CH3)2)3(g)": -1400, "AlH2(N(CH3)2)(g)": 1000, "HN(CH3)2(g)": 700, "CH2NH(g)": 51}, "left_after_its_purge": {"CH3*": 3.5}, "change_in_solids": {"Al(s)": 480, "RuAl6(s)": 1.1, "Ru4Al13(s)": -0.28, "RuAl2(s)": -0.039}}, {"dose": "H2", "gases_given_off_less_taken_up": {"CH4(g)": 0.15, "CH3(g)": 0.1, "CH3CCH(g)": 0.029, "H2(g)": -0.0067}, "change_in_solids": {}}]}, "simulated_window_up_to_400_°C": {"rev-vdW-DF2": "none", "r²SCAN+rVV10": "none", "optB88-vdW": "none", "RPBE": "none", "agreement": "No functional has one.", "rev-vdW-DF2, if every adsorbate crowds every other": "none"}}